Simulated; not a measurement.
{"material": "A free film of monoclinic (P2₁/c) ZrO2 with (001) faces, 2 layers of cations thick, at its crystal's own lattice, with 2 × (O replaced by 2 F) on each face of the cell", "series": ["A free film of monoclinic (P2₁/c) ZrO2 with (001) faces, 2 layers of cations thick, at its crystal's own lattice, with both faces ended alike. What changes is the ending.", "A free film of monoclinic (P2₁/c) ZrO2 with (001) faces, at its crystal's own lattice, with 2 × (O replaced by 2 F) on each face of the cell. What changes is the thickness.", "A free film of a compound in the phase monoclinic (P2₁/c) with (001) faces, 2 layers of cations thick, at its crystal's own lattice, with 2 × (O replaced by 2 F) on each face of the cell. What changes is the compound.", "A free film of ZrO2 with faces that come from the fluorite cube's {100}, 2 layers of cations thick, at its crystal's own lattice, with 2 × (O replaced by 2 F) on each face of the cell. What changes is the phase and its face."], "method": "Plane-wave PAW DFT in VASP 6.6.1, with static nuclei and a 600 eV cutoff, on a neutral periodic film of Zr4F8O4 with 14 Å of vacuum and a dipole correction. It was cut from the crystal's r²SCAN+rVV10 structure (indexed on a cell of 5.130, 5.234 and 5.291 Å at 90.0°, 99.1° and 90.0°), with a face of 5.130 × 5.234 Å at 90.0°. Energies are on a 2×2 k-mesh that is shifted off Γ. Levels are on a 2×2 one with Γ, which can miss a band's edge, and so are HSE06's energies, as differences from r²SCAN+rVV10's. One-shot HSE06 is HSE06's energy and levels on r²SCAN+rVV10's orbitals, without self-consistency. There is no vibrational energy, substrate or electrode. The learned potential PET-MAD, with an electrostatic term of ours, relaxed 519 arrangements of a face on 1 cut of the crystal, with the inside held, and then 12 whole films. It also relaxed 6 starts made from the forms that like films take at another thickness or strain, in a smaller cell or in a like compound. With steps from PET-MAD, r²SCAN+rVV10 relaxed 1 structure. No larger cell was searched, and no other phase unless this film or a like one fell into it. Every atom was free, with no symmetry. The other functionals' values are single points on that structure and on its crystal's. By our own marks, a film keeps its phase if at most a twentieth of its middle layers' bonds break, as few are new, and as vectors they lie within 0.42 Å of the crystal's on average. A bond that moves by over 1.2 Å counts as broken.", "known_errors": ["We have no measured energy for this sort of ending.", "The crystals' ionisation energies in HSE06, one-shot or self-consistent, against 9 from photoemission on oxides and GaN: 7% off on average (our mark is 10%), and 3 are too large in size; the changes between them are 71% off (mark 50%), and 24 of 27 go the right way. This missed our marks.", "A search with twice the effort, from another seed, found a lower form, by over 0.02 J/m², in 3 of 34 films with an ending or moved ions that keep their phase. The largest gain was 0.09 J/m², or 8% of their mean surface energy.", "The records give the forms so found, but a film with no such start may have missed as much.", "In PBEsol, Quantum ESPRESSO's energies for each area differ from VASP's by 1.1% on average, in 82 of our bare films.", "On average over the 319 of our bare ZrO2 films that had both, one-shot HSE06 differs from self-consistent HSE06 by 0.2% in the energy for each area, +0.05 eV (+0.6%) in the ionisation energy and +0.12 eV (+2.4%) in the gap."], "doubts": ["Some of these results are doubtful; see the notes after them."], "thickness_at_the_crystal's_density_nm": 0.52, "r²SCAN+rVV10_phase": "Of the 14 bonds that its middle has as cut, it has broken 0, and it has made 0 new. As vectors they lie 0.15 Å from the crystal's. The coordination there is 6.5. So it keeps its phase.", "energies": {"about": "The film's energy over that of its crystal and the gases, for the area of its two faces, so it's their mean. The cell takes up 8 HF and gives off 4 H2O, as free molecules at 0 K.", "surface_energy_J_per_m2": {"r²SCAN+rVV10": -1.002, "r²SCAN": -1.121, "PBEsol": -0.931, "LDA": -1.051, "one-shot HSE06": -0.996, "HSE06": -1.002}, "the_compound's_usual_phase": "monoclinic (P2₁/c)", "the_film's_energy_over_that_phase's_crystal_and_the_gases_meV_per_cation": {"r²SCAN+rVV10": -839.2, "r²SCAN": -938.9, "PBEsol": -780.1, "LDA": -880.8, "one-shot HSE06": -834.8, "HSE06": -839.6}, "coverage": "7.45 × (O replaced by 2 F) per nm²", "energy_of_the_change_from_the_bare_film_eV": {"for": "each (O replaced by 2 F)", "r²SCAN+rVV10": -2.533, "r²SCAN": -2.453, "PBEsol": -2.227, "LDA": -2.548, "one-shot HSE06": -2.257, "HSE06": -2.261, "methods_agree_on_the_sign": "yes"}}, "r²SCAN+rVV10_stress": {"about": "The film's stress beyond its crystal's, as the mean of its two faces. It's positive where a face would shrink, and x is along the cell's first axis.", "surface_stress_N_per_m": {"xx": -0.08, "yy": -0.51, "xy": -1.17}}, "levels_eV": {"the_top's_vacuum_over_the_bottom's": {"r²SCAN+rVV10": 0.0, "r²SCAN": 0.0, "PBEsol": 0.0, "LDA": 0.0, "HSE06": 0.0}, "about_the_edges": "Against the vacuum beside each face. The film's own edges are its last filled and first empty levels, wherever in the film they lie. The crystal's edges are those of the bulk, placed by the mean potential at the middle layers' cations, so they leave out surface states and confinement.", "the_film's_own_edges": {"r²SCAN+rVV10": {"top": {"ionisation_energy": 9.86, "electron_affinity": 4.86}, "bottom": {"ionisation_energy": 9.86, "electron_affinity": 4.87}, "gap": 4.99}, "one-shot HSE06": {"top": {"ionisation_energy": 10.65, "electron_affinity": 4.37}, "bottom": {"ionisation_energy": 10.66, "electron_affinity": 4.37}, "gap": 6.29}, "HSE06": {"top": {"ionisation_energy": 10.77, "electron_affinity": 4.57}, "bottom": {"ionisation_energy": 10.77, "electron_affinity": 4.57}, "gap": 6.2}}, "the_crystal's_edges": {"r²SCAN+rVV10": {"top": {"ionisation_energy": 9.71, "electron_affinity": 5.57}, "bottom": {"ionisation_energy": 9.71, "electron_affinity": 5.57}, "gap": 4.14}, "one-shot HSE06": {"top": {"ionisation_energy": 10.44, "electron_affinity": 5.13}, "bottom": {"ionisation_energy": 10.45, "electron_affinity": 5.13}, "gap": 5.31}, "HSE06": {"top": {"ionisation_energy": 10.57, "electron_affinity": 5.34}, "bottom": {"ionisation_energy": 10.57, "electron_affinity": 5.35}, "gap": 5.22}}, "change_in_the_crystal's_ionisation_energy_from_the_bare_film_as_the_faces'_mean": {"r²SCAN+rVV10": 2.49, "one-shot HSE06": 2.48, "HSE06": 2.62, "methods_agree_on_the_sign": "yes"}}, "r²SCAN+rVV10_structure": {"about": "Coordinations are Hoppe's effective ones, with their weighted bond lengths. An anion's charge is Bader's, with its hydrogens'. A face's anions are those down to 1.2 Å under its outer layer of cations.", "space_group_within_0.05_A": "P-1", "its_cut_leaves_two_like_faces": true, "the_crystal": {"coordination": 6.7, "bond_A": 2.143, "bader_charge_e": 2.67, "anions": ["4 O on 3 cations at 2.10 Å, -1.31 e", "4 O on 4 cations at 2.21 Å, -1.36 e"]}, "layers_of_cations_from_the_top": {"coordination": [6.5, 6.5], "bond_A": [2.096, 2.096], "bader_charge_e": [2.77, 2.77]}, "spacings_between_them_A": [2.644], "their_changes_from_the_crystal's_percent": [1.2], "each_face's_anions_and_any_foreign_ones_inside": {"top": ["1 F on 1 cation at 1.89 Å, -0.65 e", "3 F on 2 cations at 2.10 Å, -0.75 e", "1 O on 3 cations at 2.11 Å, -1.30 e"], "bottom": ["1 F on 1 cation at 1.89 Å, -0.65 e", "3 F on 2 cations at 2.10 Å, -0.75 e", "1 O on 3 cations at 2.11 Å, -1.30 e"]}, "cell_A": [[5.13, 0.0, 0.0], [0.0, 5.234, 0.0], [0.0, 0.0, 20.7]], "fractional_positions": {"F": "0.0714 0.9218 0.6621; 0.7062 0.2564 0.6192; 0.6215 0.7402 0.6174; 0.2909 0.1282 0.5601; 0.2284 0.8768 0.4401; 0.8975 0.2650 0.3826; 0.8136 0.7486 0.3809; 0.4484 0.0821 0.3379", "Zr": "0.9316 0.9544 0.5780; 0.5051 0.4721 0.5498; 0.0141 0.5328 0.4503; 0.5876 0.0504 0.4221", "O": "0.1437 0.6280 0.5478; 0.8123 0.2435 0.5019; 0.7071 0.7614 0.4981; 0.3756 0.3768 0.4523"}}, "notes_on_the_results": {"doubts": ["The bare film that its change counts from is only metastable, 0.43 J/m² over one that has left the phase, in r²SCAN+rVV10."]}, "run_times": ["a search of the faces with the learned potential PET-MAD, 5 runs (12 to 16 atoms): 60 to 177 s each on 16 vCPUs (AMD EPYC, Intel Xeon).", "relaxations with the learned potential PET-MAD, 3 runs (12 to 16 atoms): 22 to 40 s each on 8 vCPUs (AMD EPYC, Intel Xeon).", "a film's PBEsol single point in Quantum ESPRESSO (12 atoms): 85 s on 8 vCPUs (AMD EPYC).", "a crystal's PBEsol single point in Quantum ESPRESSO (12 atoms): 63 s on 8 vCPUs (AMD EPYC)."]}